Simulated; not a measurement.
{"formula": "ScTiTa2C4", "space_group": "P2/m", "property": "plasma frequency and Fermi velocity", "method": {"name": "r²SCAN", "program": "The DFT code and BoltzTraP2 26.3.1", "known_error": "In our tests on 28 metals, its plasma frequencies missed the measured ones by 13% in the median and were mostly too high, most of all in the magnets Fe and FeSn, at 1.7 and 2.6 times the measured."}, "notes": ["BoltzTraP2 interpolated the bands from 666 irreducible k-points. The sums over the Fermi surface are at 300 K, without spin–orbit coupling. The plasma frequency is Drude's, unscreened. All electrons are taken to have one mean free path λ, which isn't calculated. Correlations that make electrons heavier are left out."], "values": {"plasma_frequency_eV": 5.29, "rms_fermi_velocity_1e5_m_per_s": 7.78, "resistivity_times_mean_free_path_1e-16_ohm_m2": 13.8, "lowest_plasma_frequency_eV": 5.22, "highest_plasma_frequency_eV": 5.37, "resistivity_times_mean_free_path_along_best_axis_1e-16_ohm_m2": 13.4, "resistivity_times_mean_free_path_along_worst_axis_1e-16_ohm_m2": 14.0}, "structure": {"cell": {"a": 5.468, "b": 3.154, "c": 5.477, "beta": 109.35}, "sites": [["Sc", "1a", 0, 0, 0], ["Ti", "1e", 0.5, 0.5, 0], ["Ta", "1f", 0, 0.5, 0.5], ["Ta", "1g", 0.5, 0, 0.5], ["C", "2m", 0.2543, 0, 0.747], ["C", "2n", 0.2588, 0.5, 0.259]], "relaxed_in": "r²SCAN", "starting_structure": "a calculated one from the Alexandria database"}, "ground_state": {"method": "r²SCAN", "program": "dft", "energy_above_hull_meV_per_atom": 14, "magnetic_order": "none"}, "notes_on_the_results": {"notes": ["The plasma frequency is 5.37 eV at 5° from [10−1], 5.28 along b and 5.22 at 5° from [101], with a root mean square of 5.29. On their own k-mesh, these sums have 0.20 states per eV and atom at the Fermi level.", "The resistivity times λ is 13.4 × 10⁻¹⁶ Ω m² at 11° from [10−1], 13.9 at 10° from [101] and 14.0 along b, with a harmonic mean of 13.8."]}, "run_times": {"this_property": ["r²SCAN single point with band energies, 3 runs (8 atoms, 490 k-points): from 8 s (bands at 241 k-points) to 12 s (bands at 666 k-points) on 16 vCPUs (AMD EPYC), summing to 29 s.", "BoltzTraP2, band interpolation and Boltzmann transport, 2 runs (8 atoms, 4 bands): 7 s (241 irreducible k-points) and 9 s (666 irreducible k-points) on 4 vCPUs (AMD EPYC).", "Together these used 8.8 vCPU-minutes."]}}